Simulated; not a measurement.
{"defect": "a vacancy of O", "passivant": "2 Cl", "place": "0.8 Å into the Si from interface 1, Si(001) under SiO₂", "stack": "SiO₂ on Si(001) (model 2)", "series": ["the passivants of one O vacancy (at O238, a vacancy of O) in a stack of SiO₂ on Si(001) (model 2), by the passivant"], "model": "The clean cell has 257 atoms and is 12.2 × 12.2 Å in the plane. It repeats 18 Å of Si and 12 Å of amorphous SiO₂, with no vacuum. In the plane the Si has r²SCAN's lattice constant (a = 5.444 Å). The film is one small, fully bonded network of about 2.2 g/cm³, which stands in for the glass. The channel's atoms with one, two and three bonds to O number 5, 4 and 3 at interface 1, and 3, 4 and 5 at interface 2. The cell is one of 48 networks that were annealed by switching bonds under a model of springs, with six H atoms on chosen sorts of site. The learned potential PET-MAD relaxed the lowest, and r²SCAN chose among eight for a low energy, a clean gap, a small field in the channel and a usual density. The cell was aged until 47 anneals and pushes with PET-MAD proposed nothing that r²SCAN put 0.01 eV lower. r²SCAN then relaxed its atoms and its period. A real interface has many local structures, and this is only one.", "method": "Plane-wave PAW DFT in our DFT code, with waves that fade out about a cutoff of 510 eV and end at 561, the one k-point (¼, ¼, ¼) and 0.01 eV of Gaussian smearing. The meta-GGA r²SCAN and the screened hybrid HSE06 each relaxed all the atoms, at a fixed lattice. The learned potential PET-MAD, which knows no charge, relaxed 46 starts of the bare defect and 52 with the passivant, and proposed their forms. Rough neutral single points, and then the relaxed states' orbitals, suggested which charges could be stable with the Fermi level between about -1.6 and 2.7 eV on HSE06's scale below. No charge past ±4 was tried, nor past ±2 in a cell that differs from the clean one only by an O atom or an added H. r²SCAN relaxed the likeliest forms, and any that were built by rule, with the charge +2, +1, 0, −1 or −2 when bare and +2, +1, 0, −1, −2, −3 or −4 with the passivant. In each charge that the bare defect or the passivated one held, it also relaxed any new form among the lowest two that another learned potential found from those forms and 32 or more distortions. For the bare and the passivated defect that search had two rounds, whose starts and forms are counted together, repeats included. The second had more and other distortions, and handed up to twice as many forms to r²SCAN. A state of the passivated defect had counted only by a dangling bond that the defect had made further out, so its charge and those beside it then had two more rounds of the search from distortions. HSE06 relaxed the lowest of them, and further starts. Each charge's lowest state was then solved again with a free spin and a search for lower electronic states. A charge counts only if it stays at the defect, and its periodic images are removed by this study's own solution of Komsa and Pasquarello's model for layered dielectrics. The single points are only of the charges that HSE06 holds. So small a cell can't show a shallow level. A layer's band edges are calculated apart, in the same functional on a k-mesh, and lined up by the potential at its inner atoms. They are the bulk material's, and lack a thin layer's confinement, though a monolayer's are those of the lone sheet. A crystal's have r²SCAN's shift from spin–orbit coupling, which nothing else has, and a glass's lie in the tails of its bands. No energy has vibrations or temperature.", "known_errors": "Against 10 measured activation energies of H₂'s reaction with dangling bonds and of the H's loss, with zero-point terms, HSE06 was 0.35 eV off on average (16% of their size). That missed our marks, but beat predicting no change between like cases. The others' mean misses were: HISS 0.36 eV (17%), r²SCAN 0.39 eV (18%). At the Si and Ge of a channel, its barriers counted from H₂ in the gas were on average 0.33 eV too low (21%), and its energies to free an H atom 0.48 eV too high (18%). Some of the measured barriers count from H₂ dissolved in the oxide, which could move that first error by 0.1 eV (6%) either way. Those are all in Si, SiGe, SiC or SiO₂, and no other material's, passivant's or step's energy was checked. r²SCAN's anharmonic X–H stretches were on average 2.6% from 12 measured ones, some of them on free surfaces. That failed our check, as it did no better between like cases than predicting no change. Against 10 measured levels of dangling bonds at Si and SiC under SiO₂, HSE06 was 0.58 eV off on average (28% of the gap). That failed our check, as it did no better between like cases than predicting no change. On Si its +1/0 levels were on average 0.31 eV too low (28%), and its 0/−1 levels 0.13 eV too high (12%). On SiC those of a C adatom over a second-layer C, which may not be the measured centre, were 2.01 eV too high (62%). Against 46 measured levels of main-group defects in bulk crystals, placed in the middle of such stacks' channels, HSE06 gave a value for 43, and was 0.13 eV off on average (7% of the gap). That missed our marks, but beat predicting no change between like cases. Against 24 measured levels of transition metals placed likewise, HSE06 was 0.18 eV off on average (13% of the gap). That passed our check. Against 9 measured levels in insulators, which are less surely assigned, HSE06 gave a value for 7, and was 0.54 eV off on average (8% of the insulator's calculated gap), mostly too low. That missed our marks, but beat predicting no change between like cases. Against 36 measured valence offsets at insulators, HSE06 was 0.73 eV off on average (36% of their size), mostly too low. That missed our marks, but beat predicting no change between like cases. HSE06's isotropic hyperfine couplings were a median of 22% from 9 measured ones. That missed our marks, but beat predicting no change between like cases. This stack's HSE06 barrier for holes from Si into amorphous SiO₂, as a mean over its interfaces, is 0.73 eV (16%) under the median of 4 laboratories' measurements. This stack's HSE06 barrier for electrons from the valence edge of Si into amorphous SiO₂, as a mean over its interfaces, is 0.51 eV (12%) under the median of 2 laboratories' measurements. A 4×4 k-mesh moved r²SCAN's formation energies of seven defects by up to 0.03 eV (about 1%) in a stack on Si that is 12 Å wide, and a Si vacancy's by 0.18 eV (about 5%) in one of 11 Å. The search for forms had one round unless the method says two, and it can miss a lower one, above all in a glass. After one round, a harder search put some charge over 0.1 eV lower in r²SCAN in 18 of 70 random defects, by 0.55 eV on average (19% of those formation energies) and up to 1.3. After two, a third round did so in 8 of 50 others, by 0.47 eV on average (23% of those formation energies) and up to 1.0. A state with fewer than two unpaired electrons had our DFT code's light search for lower electronic states, and its standard one lowered none of 180 such states. In 139 defects, VASP's r²SCAN levels on the same structures differed by 0.02 eV on average (0.8% of the first layer's HSE06 gap). In 73 cases drawn at random, a wider search from another seed found a passivated form over 0.1 eV lower in r²SCAN for 21, by up to 3.44 eV (74% of its binding energy). In 69 cases, VASP's r²SCAN binding energy on the same structures differed by 0.03 eV on average (0.5%).", "notes": ["In HSE06's charge −1 the passivant has left the defect's own atoms, and bonds to Si120.", "In HSE06's charge −2 the passivant has left the defect's own atoms, and bonds to Si120.", "Bare: Other charges were tried only in r²SCAN, which gave none that HSE06 took up. This cell can't show a shallow level.", "With the passivant: In HSE06 these atoms have left their sites in the clean stack, by up to 2.8 Å: in charge 0, −1 and −2, O256. The energies and levels of such a charge include that rearrangement.", "With the passivant: At a level outside the gap of Si, one of the two charges would in time give its carrier to those bands. It stays at the defect here, since this thin cell's gap is wider or its own atoms hold it."], "conventions": "Edges, levels and orbitals count from each functional's own valence edge of Si, where that layer comes nearest to the bare defect. A built-in field makes that edge vary with depth, which moves any energy that changes the charge. A binding energy is what it takes to remove the passivant, and a reaction energy is negative where passivation gives energy off. An energy at an edge or at mid-gap has the Fermi level there in Si, and each defect in its lowest held charge. Atoms keep their numbers in the clean stack, added ones follow those, and z runs across the layers. Each near atom is at its periodic image nearest the defect, so a bond may cross the cell's edge. An IAO charge is an atom's charge in our DFT code's intrinsic atomic orbitals.", "band_edges_eV": {"HSE06": {"Si": {"valence": 0.0, "conduction": 1.13}, "amorphous SiO₂": {"valence": -3.76, "conduction": 3.71}}, "HISS": {"Si": {"valence": 0.0, "conduction": 1.41}, "amorphous SiO₂": {"valence": -4.24, "conduction": 4.3}}, "TASK": {"Si": {"valence": 0.0, "conduction": 1.0}, "amorphous SiO₂": {"valence": -3.48, "conduction": 5.02}}, "r²SCAN": {"Si": {"valence": 0.0, "conduction": 0.76}, "amorphous SiO₂": {"valence": -3.16, "conduction": 3.2}}, "G₀W₀ from HSE06, in the bulk crystal, on HSE06's scale, with no like correction to the defect's levels": {"known_error": "G₀W₀'s edges aren't shown to be better than the hybrids'. It has no vertex terms or vibrations, its gap of Si is 1.41 eV, or 26% over the 1.12 measured at room temperature, and a start from r²SCAN made seven crystals' gaps 6 to 15% narrower.", "Si": {"valence": -0.55, "conduction": 0.86}}}, "binding_energy_eV": {"against 2 free Cl atoms": {"with both in charge 0": {"HSE06": 5.18, "HISS": 5.3, "r²SCAN": 5.62}, "at the valence edge": {"HSE06": 5.18, "HISS": 5.3, "r²SCAN": 5.62}, "at mid-gap": {"HSE06": 5.18, "HISS": 5.3, "r²SCAN": 5.62}, "at the conduction edge": {"HSE06": 5.18, "HISS": 5.3, "r²SCAN": 5.62}}}, "reaction_energy_at_mid-gap_eV": {"exchanging atoms with Cl₂ molecules": {"HSE06": -2.57, "HISS": -2.89, "r²SCAN": -3.03}}, "effect on the gap of Si": {"bare, it is neutral across the gap; with the passivant, it is neutral across the gap": ["HSE06", "HISS", "TASK", "r²SCAN"]}, "lowest_held_charges_as_the_Fermi_level_rises_through_that_gap": {"bare": {"HSE06": ["0"], "HISS": ["0"], "TASK": ["0"], "r²SCAN": ["0"]}, "passivated": {"HSE06": ["0"], "HISS": ["0"], "TASK": ["0"], "r²SCAN": ["0"]}}, "charge_transition_levels_eV": {"bare": "No deep level was found.", "passivated": {"+2/+1, which are never the lowest together in HSE06": {"HSE06": 0.14, "HISS": 0.19, "TASK": -0.22, "r²SCAN": -0.17}, "+2/0": {"HSE06": -0.87, "HISS": -0.78, "TASK": -1.22, "r²SCAN": -1.09}, "+1/0, which are never the lowest together in HSE06": {"HISS": -1.75, "TASK": -2.22, "r²SCAN": -2.01}, "0/−1, which are never the lowest together in HSE06": {"HSE06": 2.05, "HISS": 2.3, "TASK": 1.76, "r²SCAN": 1.69}, "0/−2": {"HSE06": 1.79, "HISS": 2.09, "TASK": 1.59, "r²SCAN": 1.44}, "−1/−2, which are never the lowest together in HSE06": {"TASK": 1.41, "r²SCAN": 1.19}}}, "agreement_of_the_functionals": {"spread_of_the_binding_energy_at_mid-gap": "0.44 eV, or 8% of HSE06's binding energy", "all_give_the_reaction_with_the_elements_one_sign": true}, "bare_at_mid-gap_in_HSE06": [{"charge": "0", "net_spin_moment_mu_B": 0, "atoms": [{"atom": "Si5", "bonds_angstrom": {"O226": 1.641, "Si111": 2.443, "Si128": 2.445, "Si120": 2.478}, "bond_angles_degrees": [98.3, 110.1, 110.7, 111.8, 112.5, 112.8], "iao_charge": 0.57, "iao_charge_in_the_clean_stack": 1.03}, {"atom": "Si128", "bonds_angstrom": {"Si131": 2.334, "Si119": 2.346, "Si114": 2.385, "Si5": 2.445}, "bond_angles_degrees": [94.9, 98.4, 105.4, 108.9, 113.0, 136.3], "iao_charge": -0.15, "iao_charge_in_the_clean_stack": 0.49}], "distances_across_the_defect_angstrom": {"Si5–Si128": 2.45}, "new_bonds_angstrom": {"Si5–Si128": 2.45}, "largest_move_of_a_host_atom_angstrom": {"within 5 Å": 0.74, "beyond": 0.49}, "included_correction_for_periodic_images_eV": 0.0}], "passivated_in_HSE06": [{"charge": "+2", "net_spin_moment_mu_B": 0, "atoms": [{"atom": "Cl258", "bonds_angstrom": {"Si5": 2.144, "Si128": 2.411}, "bond_angles_degrees": [101.5], "iao_charge": -0.11}, {"atom": "Cl259", "bonds_angstrom": {"Si5": 2.165, "Si120": 2.281}, "bond_angles_degrees": [106.6], "iao_charge": -0.08}, {"atom": "Si5", "bonds_angstrom": {"O226": 1.58, "Cl258": 2.144, "Cl259": 2.165, "Si111": 2.345}, "bond_angles_degrees": [89.4, 94.4, 108.1, 109.6, 115.4, 135.6], "iao_charge": 1.02, "iao_charge_in_the_clean_stack": 1.03}, {"atom": "Si128", "bonds_angstrom": {"Si114": 2.312, "Si131": 2.333, "Si119": 2.353, "Cl258": 2.411}, "bond_angles_degrees": [86.1, 98.3, 109.6, 116.9, 118.8, 120.4], "iao_charge": 0.14, "iao_charge_in_the_clean_stack": 0.49}, {"atom": "Si120", "bonds_angstrom": {"O256": 1.633, "Cl259": 2.281, "Si109": 2.351, "Si107": 2.352}, "bond_angles_degrees": [88.3, 89.9, 113.2, 118.0, 119.0, 123.0], "iao_charge": 0.77, "iao_charge_in_the_clean_stack": 0.48}], "distances_across_the_defect_angstrom": {"Si5–Si128": 3.53}, "new_bonds_angstrom": {"Si5–Cl258": 2.14, "Si5–Cl259": 2.17, "Si120–Cl259": 2.28, "Si128–Cl258": 2.41}, "broken_bonds_angstrom": {"Si5–Si120": 3.57}, "largest_move_of_a_host_atom_angstrom": {"within 5 Å": 0.68, "beyond": 0.3}, "localised_orbitals": [{"eV": 0.71, "spin": "both", "filling": 0.0, "share_on_the_near_atoms": 0.54, "largest_shares": {"Si128": 0.27, "Cl258": 0.08, "Si119": 0.05, "Si110": 0.04}}], "included_correction_for_periodic_images_eV": 0.25}, {"charge": "+1", "net_spin_moment_mu_B": 1, "atoms": [{"atom": "Cl258", "bonds_angstrom": {"Si5": 2.206, "Si128": 2.234}, "bond_angles_degrees": [112.0], "iao_charge": -0.08}, {"atom": "Cl259", "bonds_angstrom": {"Si5": 2.007}, "iao_charge": -0.22}, {"atom": "Si5", "bonds_angstrom": {"O226": 1.589, "Cl259": 2.007, "Cl258": 2.206, "Si120": 2.342}, "bond_angles_degrees": [91.0, 99.2, 102.9, 109.7, 120.1, 131.6], "iao_charge": 0.99, "iao_charge_in_the_clean_stack": 1.03}, {"atom": "Si128", "bonds_angstrom": {"Cl258": 2.234, "Si131": 2.317, "Si119": 2.329, "Si114": 2.329}, "bond_angles_degrees": [97.8, 98.4, 105.9, 108.3, 115.2, 125.8], "iao_charge": 0.15, "iao_charge_in_the_clean_stack": 0.49}, {"atom": "Si111", "bonds_angstrom": {"Si102": 2.332, "Si101": 2.368, "Si127": 2.38}, "bond_angles_degrees": [100.0, 109.0, 128.1], "iao_charge": -0.1, "iao_charge_in_the_clean_stack": -0.12}], "distances_across_the_defect_angstrom": {"Si5–Si128": 3.68}, "new_bonds_angstrom": {"Si5–Cl258": 2.21, "Si5–Cl259": 2.01, "Si128–Cl258": 2.23}, "broken_bonds_angstrom": {"Si5–Si111": 3.85}, "largest_move_of_a_host_atom_angstrom": {"within 5 Å": 1.18, "beyond": 0.65}, "hirshfeld_spins": {"Si111": 0.52}, "hyperfine_couplings_MHz": [{"atom": "Si111", "isotope": "Si-29", "isotropic": -197.0, "principal_values": [-328.3, -132.7, -129.8]}, {"atom": "Si92", "isotope": "Si-29", "isotropic": -30.7, "principal_values": [-40.5, -26.4, -25.0]}, {"atom": "Si94", "isotope": "Si-29", "isotropic": -29.1, "principal_values": [-39.9, -24.1, -23.3]}, {"atom": "Cl258", "isotope": "Cl-35", "isotropic": 24.1, "principal_values": [19.5, 19.7, 33.0]}], "localised_orbitals": [{"eV": 0.66, "spin": "down", "filling": 0.0, "share_on_the_near_atoms": 0.51, "largest_shares": {"Si111": 0.36}}], "included_correction_for_periodic_images_eV": 0.06}, {"charge": "0", "net_spin_moment_mu_B": 0, "atoms": [{"atom": "Cl258", "bonds_angstrom": {"Si5": 2.113}, "iao_charge": -0.28}, {"atom": "Cl259", "bonds_angstrom": {"Si120": 2.084}, "iao_charge": -0.26}, {"atom": "Si5", "bonds_angstrom": {"O226": 1.615, "Cl258": 2.113, "Si128": 2.36, "Si111": 2.402}, "bond_angles_degrees": [84.6, 103.0, 109.5, 110.7, 114.2, 128.2], "iao_charge": 0.83, "iao_charge_in_the_clean_stack": 1.03}, {"atom": "Si128", "bonds_angstrom": {"Si119": 2.326, "Si131": 2.339, "Si5": 2.36, "Si114": 2.38}, "bond_angles_degrees": [94.6, 96.4, 111.4, 116.2, 116.4, 119.4], "iao_charge": -0.11, "iao_charge_in_the_clean_stack": 0.49}, {"atom": "Si120", "bonds_angstrom": {"Cl259": 2.084, "Si109": 2.406, "Si107": 2.448, "Si115": 2.463}, "bond_angles_degrees": [95.5, 98.0, 103.7, 111.3, 113.9, 134.0], "iao_charge": 0.32, "iao_charge_in_the_clean_stack": 0.48}, {"atom": "Si115", "bonds_angstrom": {"Si105": 2.305, "Si106": 2.336, "Si168": 2.43, "Si120": 2.463}, "bond_angles_degrees": [92.8, 94.2, 100.7, 113.2, 116.9, 139.6], "iao_charge": 0.0, "iao_charge_in_the_clean_stack": 0.58}, {"atom": "O256", "bonds_angstrom": {"Si133": 1.626, "Si126": 1.655}, "bond_angles_degrees": [140.7], "iao_charge": -0.91, "iao_charge_in_the_clean_stack": -0.87}, {"atom": "Si126", "bonds_angstrom": {"O256": 1.655, "Si146": 2.326, "Si116": 2.348, "Si117": 2.369}, "bond_angles_degrees": [107.6, 108.2, 109.1, 110.2, 110.5, 111.2], "iao_charge": 0.47, "iao_charge_in_the_clean_stack": -0.2}], "distances_across_the_defect_angstrom": {"Si5–Si128": 2.36}, "new_bonds_angstrom": {"Si5–Si128": 2.36, "Si5–Cl258": 2.11, "Si115–Si120": 2.46, "Si120–Cl259": 2.08, "Si126–O256": 1.66, "Si133–O256": 1.63}, "broken_bonds_angstrom": {"Si5–Si120": 4.28, "Si115–O256": 3.8, "Si120–O256": 3.36, "Si126–Si133": 3.09}, "largest_move_of_a_host_atom_angstrom": {"within 5 Å": 2.82, "beyond": 0.49}, "included_correction_for_periodic_images_eV": 0.0, "near_atoms_angstrom": {"Si5": [0.83, 0.78, -0.5], "O226": [-0.39, 1.43, 0.34], "Si128": [1.08, -1.44, -1.24], "Cl258": [2.2, 0.22, 1.01], "Cl259": [-2.7, -0.02, -0.52], "Si119": [-0.75, -2.37, -2.34], "Si131": [2.02, -2.94, 0.29], "Si111": [1.9, 2.31, -2.01], "O215": [-2.55, 1.95, 1.78], "O207": [0.31, 0.44, 3.7], "O183": [-2.61, -2.87, 0.56], "Si120": [-3.01, 0.83, -2.39], "Si109": [-1.52, -0.58, -3.65], "Si114": [3.08, -1.02, -2.46], "O221": [3.54, -2.49, 0.67], "O202": [2.37, 2.08, 3.12], "Si127": [3.97, 2.29, -0.79], "O254": [3.83, 2.67, 0.83], "Si133": [-4.13, 2.2, 1.5], "Si168": [4.81, 0.05, -1.15], "Si1": [3.8, 2.41, 2.45], "O256": [-4.32, 2.8, 0.0], "Si122": [4.88, -1.6, 0.49], "Si107": [-2.62, 3.06, -3.33], "O234": [-5.02, 0.84, 1.58], "Si115": [-5.38, 0.19, -2.56], "Si117": [-3.15, 5.04, -2.08], "Si106": [-4.94, -1.78, -3.73], "Si126": [-4.91, 4.14, -0.78], "Si116": [5.43, 3.6, -2.14], "Si105": [5.95, 1.96, -3.76], "Si146": [-5.58, 5.68, 0.84]}}, {"charge": "−1", "net_spin_moment_mu_B": 1, "atoms": [{"atom": "Cl258", "bonds_angstrom": {}, "iao_charge": -0.55}, {"atom": "Cl259", "bonds_angstrom": {"Si120": 2.08}, "iao_charge": -0.27}, {"atom": "Si5", "bonds_angstrom": {"O226": 1.643, "Si120": 2.309, "Si128": 2.378, "Si111": 2.401}, "bond_angles_degrees": [100.5, 101.2, 107.5, 107.7, 117.3, 120.2], "iao_charge": 0.57, "iao_charge_in_the_clean_stack": 1.03}, {"atom": "Si128", "bonds_angstrom": {"Si114": 2.331, "Si131": 2.331, "Si119": 2.359, "Si5": 2.378}, "bond_angles_degrees": [97.3, 101.4, 103.4, 107.8, 108.5, 135.9], "iao_charge": -0.06, "iao_charge_in_the_clean_stack": 0.49}, {"atom": "Si115", "bonds_angstrom": {"Si105": 2.292, "Si168": 2.316, "Si106": 2.323}, "bond_angles_degrees": [100.7, 115.0, 123.4], "iao_charge": -0.05, "iao_charge_in_the_clean_stack": 0.58}, {"atom": "Si107", "bonds_angstrom": {"O256": 1.642, "Si117": 2.359, "Si100": 2.368, "Si96": 2.379}, "bond_angles_degrees": [99.0, 106.9, 107.4, 113.0, 114.6, 115.6], "iao_charge": 0.57, "iao_charge_in_the_clean_stack": -0.05}, {"atom": "Si120", "bonds_angstrom": {"O256": 1.619, "Cl259": 2.08, "Si109": 2.282, "Si5": 2.309}, "bond_angles_degrees": [104.7, 104.9, 106.6, 106.7, 113.9, 118.9], "iao_charge": 0.76, "iao_charge_in_the_clean_stack": 0.48}, {"atom": "O256", "bonds_angstrom": {"Si120": 1.619, "Si107": 1.642}, "bond_angles_degrees": [146.8], "iao_charge": -0.89, "iao_charge_in_the_clean_stack": -0.87}], "distances_across_the_defect_angstrom": {"Si5–Si128": 2.38}, "new_bonds_angstrom": {"Si5–Si128": 2.38, "Si107–O256": 1.64, "Si120–Cl259": 2.08}, "broken_bonds_angstrom": {"Si107–Si120": 3.12, "Si115–O256": 3.96}, "largest_move_of_a_host_atom_angstrom": {"within 5 Å": 2.15, "beyond": 0.57}, "hirshfeld_spins": {"Si115": 0.5}, "hyperfine_couplings_MHz": [{"atom": "Si115", "isotope": "Si-29", "isotropic": -277.7, "principal_values": [-410.4, -211.9, -210.8]}, {"atom": "Cl259", "isotope": "Cl-35", "isotropic": 37.9, "principal_values": [31.7, 31.7, 50.1]}, {"atom": "Si114", "isotope": "Si-29", "isotropic": -37.5, "principal_values": [-48.9, -32.5, -31.2]}, {"atom": "Si128", "isotope": "Si-29", "isotropic": -10.5, "principal_values": [-14.7, -8.7, -8.3]}], "localised_orbitals": [{"spin": "up", "filling": 1.0, "largest_shares": {"Si115": 0.39}}], "included_correction_for_periodic_images_eV": 0.11}, {"charge": "−2", "net_spin_moment_mu_B": 0, "atoms": [{"atom": "Cl258", "bonds_angstrom": {}, "iao_charge": -0.57}, {"atom": "Cl259", "bonds_angstrom": {"Si120": 2.076}, "iao_charge": -0.27}, {"atom": "Si5", "bonds_angstrom": {"O226": 1.648, "Si120": 2.3, "Si128": 2.376, "Si111": 2.38}, "bond_angles_degrees": [99.3, 100.3, 108.7, 108.7, 117.5, 119.6], "iao_charge": 0.56, "iao_charge_in_the_clean_stack": 1.03}, {"atom": "Si128", "bonds_angstrom": {"Si131": 2.326, "Si114": 2.331, "Si119": 2.363, "Si5": 2.376}, "bond_angles_degrees": [96.9, 100.5, 104.2, 107.6, 109.6, 135.8], "iao_charge": -0.06, "iao_charge_in_the_clean_stack": 0.49}, {"atom": "Si107", "bonds_angstrom": {"O256": 1.645, "Si117": 2.359, "Si100": 2.378, "Si96": 2.385}, "bond_angles_degrees": [99.0, 107.6, 108.8, 112.9, 114.1, 114.3], "iao_charge": 0.57, "iao_charge_in_the_clean_stack": -0.05}, {"atom": "Si120", "bonds_angstrom": {"O256": 1.622, "Cl259": 2.076, "Si109": 2.283, "Si5": 2.3}, "bond_angles_degrees": [97.6, 106.9, 107.9, 109.1, 114.1, 118.9], "iao_charge": 0.76, "iao_charge_in_the_clean_stack": 0.48}, {"atom": "Si115", "bonds_angstrom": {"Si105": 2.297, "Si168": 2.333, "Si106": 2.345}, "bond_angles_degrees": [93.0, 105.5, 110.1], "iao_charge": -0.29, "iao_charge_in_the_clean_stack": 0.58}, {"atom": "O256", "bonds_angstrom": {"Si120": 1.622, "Si107": 1.645}, "bond_angles_degrees": [144.8], "iao_charge": -0.88, "iao_charge_in_the_clean_stack": -0.87}], "distances_across_the_defect_angstrom": {"Si5–Si128": 2.38}, "new_bonds_angstrom": {"Si5–Si128": 2.38, "Si107–O256": 1.64, "Si120–Cl259": 2.08}, "broken_bonds_angstrom": {"Si107–Si120": 3.11, "Si115–O256": 3.64}, "largest_move_of_a_host_atom_angstrom": {"within 5 Å": 2.14, "beyond": 0.67}, "localised_orbitals": [{"eV": 1.2, "spin": "both", "filling": 1.0, "share_on_the_near_atoms": 0.55, "largest_shares": {"Si115": 0.39, "Si105": 0.06}}], "included_correction_for_periodic_images_eV": 0.31}], "higher_forms_with_the_passivant": {"charge +2": {"r²SCAN": [{"eV_higher": 0.27, "net_spin_moment_mu_B": 0, "new_bonds_angstrom": {"Si5–Cl258": 2.21, "Si5–Cl259": 2.0, "Si128–Cl258": 2.26}, "broken_bonds_angstrom": {"Si5–Si111": 4.08}}]}, "charge +1": {"r²SCAN": [{"eV_higher": 0.04, "net_spin_moment_mu_B": 1, "new_bonds_angstrom": {"Si5–Cl258": 2.05, "Si5–Cl259": 2.2, "Si120–Cl259": 2.28}, "broken_bonds_angstrom": {"Si5–Si120": 3.58}}]}, "charge 0": {"r²SCAN": [{"eV_higher": 0.25, "net_spin_moment_mu_B": 0, "new_bonds_angstrom": {"Si5–Cl259": 2.11, "Si123–Si128": 2.39, "Si131–Cl258": 2.05}, "broken_bonds_angstrom": {"Si123–Si131": 3.35}}, {"eV_higher": 0.56, "net_spin_moment_mu_B": 0, "new_bonds_angstrom": {"Si5–Cl258": 2.27, "Si120–Cl259": 2.09, "Si126–O256": 1.65, "Si128–Cl258": 2.24, "Si133–O256": 1.62}, "broken_bonds_angstrom": {"Si115–O256": 3.6, "Si120–O256": 3.8, "Si126–Si133": 3.08}}, {"eV_higher": 0.94, "net_spin_moment_mu_B": 0, "new_bonds_angstrom": {"Si5–Cl258": 2.15, "Si128–Cl259": 2.17}}, {"eV_higher": 1.04, "net_spin_moment_mu_B": 0, "new_bonds_angstrom": {"Si5–Si128": 2.38, "Si5–Cl258": 2.13, "Si120–Cl259": 2.1}, "broken_bonds_angstrom": {"Si5–Si120": 3.95}}, {"eV_higher": 1.27, "net_spin_moment_mu_B": 0, "new_bonds_angstrom": {"Si5–Cl258": 2.4, "Si120–Cl259": 2.24, "Si128–Cl258": 2.2}}, {"eV_higher": 1.43, "net_spin_moment_mu_B": 0, "new_bonds_angstrom": {"Si5–Cl258": 2.21, "Si128–Cl259": 2.14}}]}, "charge −1": {"HSE06": [{"eV_higher": 0.67, "net_spin_moment_mu_B": 1, "new_bonds_angstrom": {"Si5–Si128": 2.36, "Si5–Cl258": 2.14, "Si120–Cl259": 2.23}, "broken_bonds_angstrom": {"Si5–Si120": 3.58}}, {"eV_higher": 0.79, "net_spin_moment_mu_B": 1, "new_bonds_angstrom": {"Si5–Si128": 2.43, "Si5–Cl259": 2.08}, "broken_bonds_angstrom": {"Si5–Si111": 3.52}}, {"eV_higher": 0.88, "net_spin_moment_mu_B": 1, "new_bonds_angstrom": {"Si5–Cl258": 2.14, "Si120–Cl259": 2.23}}], "r²SCAN": [{"eV_higher": 0.36, "net_spin_moment_mu_B": 1, "new_bonds_angstrom": {"Si5–Si128": 2.39, "Si5–Cl258": 2.36, "Si107–O256": 1.65, "Si120–Cl259": 2.1}, "broken_bonds_angstrom": {"Si107–Si120": 3.13, "Si115–O256": 4.12}}, {"eV_higher": 0.73, "net_spin_moment_mu_B": 1, "new_bonds_angstrom": {"Si5–Si128": 2.44, "Si5–Cl259": 2.09}, "broken_bonds_angstrom": {"Si5–Si111": 3.49}}, {"eV_higher": 0.82, "net_spin_moment_mu_B": 1, "new_bonds_angstrom": {"Si5–Cl258": 2.15, "Si120–Cl259": 2.24}}]}, "charge −2": {"HSE06": [{"eV_higher": 0.04, "net_spin_moment_mu_B": 0, "new_bonds_angstrom": {"Si5–Si128": 2.46, "Si120–Cl259": 2.32}}], "r²SCAN": [{"eV_higher": 0.1, "net_spin_moment_mu_B": 0, "new_bonds_angstrom": {"Si5–Si128": 2.47, "Si120–Cl259": 2.34}}, {"eV_higher": 0.86, "net_spin_moment_mu_B": 0, "new_bonds_angstrom": {"Si5–Cl258": 2.15, "Si120–Cl259": 2.25}}]}}, "charges_tried_and_not_held_with_the_passivant": {"r²SCAN": {"−3": "an electron lay in the stack's own empty states, wholly or in part", "−4": "an electron lay in the stack's own empty states, wholly or in part"}}, "run_times": ["r²SCAN relaxation in our DFT code, 13 runs (256 to 257 atoms): 65 to 368 s each on 16 vCPUs (AMD EPYC).", "search of the defect's forms with the learned potential PET-MAD, 4 runs (256 to 258 atoms): 267 to 521 s each on 16 vCPUs (AMD EPYC, Intel Xeon).", "r²SCAN single point with a search for lower states in our DFT code, 2 runs (256 to 257 atoms): 113 to 127 s each on 16 vCPUs (AMD EPYC).", "r²SCAN rough single points on the proposed forms in our DFT code, 8 runs (256 to 258 atoms): 26 to 142 s each on 16 vCPUs (AMD EPYC, AMD EPYC 9755, Intel Xeon 6975P-C).", "relaxations with a learned potential, and not DFT, 16 runs (256 to 258 atoms): 4 to 17 s each on one shared H100.", "HSE06 relaxation in our DFT code (257 atoms): 22 s on one H200.", "HSE06 single point with a search for lower states in our DFT code (257 atoms): 37 s on one H200.", "HSE06 relaxation in our DFT code (256 atoms): 215 s on 16 vCPUs (AMD EPYC).", "HSE06 single point with a search for lower states in our DFT code (256 atoms): 448 s on 32 vCPUs (AMD EPYC).", "r²SCAN relaxation in our DFT code, 49 runs (257 to 258 atoms): 12 to 28 s each on one H100.", "r²SCAN single point with a search for lower states in our DFT code, 9 runs (258 atoms): 11 to 24 s each on one H100.", "HSE06 relaxation in our DFT code, 9 runs (258 atoms): 16 to 51 s each on one H100.", "HSE06 single point with a search for lower states in our DFT code, 7 runs (258 atoms): 34 to 51 s each on one H100.", "HISS single point with a search for lower states in our DFT code (256 atoms): 455 s on 32 vCPUs (AMD EPYC).", "HISS single point with a search for lower states in our DFT code (257 atoms): 46 s on one H200.", "TASK single point with a search for lower states in our DFT code, 2 runs (256 to 257 atoms): 110 to 122 s each on 16 vCPUs (AMD EPYC).", "HISS single point with a search for lower states in our DFT code, 5 runs (258 atoms): 51 s each on one H100.", "TASK single point with a search for lower states in our DFT code, 5 runs (258 atoms): 11 to 14 s each on one H100."]}